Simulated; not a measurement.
{"formula": "ScIr5P", "space_group": "P4/mmm", "property": "relaxed structure and formation energy", "method": {"name": "r²SCAN", "program": "our DFT code", "known_error": "On alloys and other crystals with few anions or none in our tests, it missed measured formation enthalpies by 0.05 eV per atom and volumes by 1.5% on average. Its competing phases and elements may have used any of our builds. Put on one zero, their energies agreed within 0.13 meV per atom in nine of ten, but about one magnetic run in fifty ended in another state."}, "notes": ["A learned potential took the relaxation's first steps, and DFT finished it. No distortion of lower symmetry was looked for, except any that an order of spins or orbitals brings, so the crystal may be unstable against one.", "The values with spin–orbit coupling rest on a further run, with no atom moved. All the others leave it out. In our tests on six compounds, our DFT code and VASP differed by 0.01 eV per atom on average in the coupling's effect on the formation energy.", "The hull is built from a list of measured and predicted phases of these elements, in the same method. Most of those were relaxed by a learned potential and then loosely by DFT, which in a few left the potential's cell as it was.", "In our tests the cohesive energies of 22 transition metals missed by 0.4 eV per atom on average, and a compound carries its elements' errors in proportion.", "The states at the Fermi level are averaged over about 0.1 eV.", "A label such as Ir1 counts that element's sites, in the structure's order.", "The formation energy is relative to hcp Sc (ferromagnetic in r²SCAN, unlike the real metal; the moments lower that metal by about 40 meV per Sc atom), fcc Ir and black P (measured enthalpies usually start from red P or else from white P, which lies higher).", "Our list of phases has no other structure of this formula, so none was compared."], "values": {"formation_energy_eV_per_atom": -0.553, "energy_above_hull_meV_per_atom": 82, "cohesive_energy_eV_per_atom": 6.7, "band_gap_eV": 0.0, "states_at_fermi_level_per_eV_per_atom": 0.68, "unenhanced_sommerfeld_coefficient_mJ_per_K2_per_mol_of_atoms": 1.59, "density_g_per_cm3": 16.64, "volume_Å3_per_atom": 14.78, "magnetic_order": "none", "formation_energy_with_spin_orbit_eV_per_atom": -0.54, "band_gap_with_spin_orbit_eV": 0.0, "states_at_fermi_level_with_spin_orbit_per_eV_per_atom": 0.7, "dimensions_of_bonding": 3, "is_polar": false, "nearest_neighbours_Å": {"Ir–P": 2.4, "Ir–Ir": 2.75, "Sc–Ir": 2.78}, "neighbours": {"Sc": "12 Ir at 2.78 Å [cuboctahedron]", "Ir1": "8 Ir at 2.78 Å and 4 Sc at 2.78 Å [cuboctahedron]", "Ir2": "2 P at 2.40 Å (110° apart), 7 Ir (1 at 2.75 and 6 at 2.78 Å) and 2 Sc at 2.78 Å", "P": "8 Ir at 2.40 Å [PIr₈ cube]"}, "shortest_distances_of_other_pairs_Å": {"Sc–Sc": 3.93}, "lowest_mixture_of_other_formulas": [{"formula": "ScIr7", "space_group": "Fm-3m", "share_of_atoms": 0.44, "formation_energy_eV_per_atom": -0.389, "structure_is_from": "Alexandria"}, {"formula": "Sc2Ir5P2", "space_group": "P4/mmm", "share_of_atoms": 0.396, "formation_energy_eV_per_atom": -0.974, "structure_is_from": "Alexandria"}, {"formula": "Ir2P", "space_group": "Fm-3m", "share_of_atoms": 0.165, "formation_energy_eV_per_atom": -0.475, "structure_is_from": "the Materials Project"}], "energy_above_that_mixture_meV_per_atom": 82}, "structure": {"cell": {"a": 3.935, "c": 6.684}, "sites": [["Sc", "1a", 0, 0, 0], ["Ir", "1c", 0.5, 0.5, 0], ["Ir", "4i", 0, 0.5, 0.2943], ["P", "1d", 0.5, 0.5, 0.5]], "relaxed_in": "r²SCAN", "before_relaxation": {"source": "a calculated one from the Alexandria database", "space_group": "P4/mmm", "cell": {"a": 3.962, "c": 6.736}, "sites": [["Sc", "1a", 0, 0, 0], ["Ir", "1c", 0.5, 0.5, 0], ["Ir", "4i", 0, 0.5, 0.2938], ["P", "1d", 0.5, 0.5, 0.5]]}}, "notes_on_the_results": {"notes": ["No lower state came from starting with parallel spins."]}, "run_times": {"relaxation_and_ground_state": ["The learned potential PET-MAD, first guess at the structure, which DFT may not use (7 atoms): 8 s on 4 vCPUs (AMD EPYC).", "Our DFT code, r²SCAN single point, 5 runs (7 atoms): from 9 s (294 k-points, light settings) to 21 s (810 k-points) on 4 vCPUs (Intel Xeon), summing to 81 s.", "Our DFT code, r²SCAN relaxation (7 atoms, 384 k-points, 6 steps): 29 s on 4 vCPUs (Intel Xeon).", "Our DFT code, r²SCAN relaxation (7 atoms, 810 k-points, 4 steps): 9 s on 16 vCPUs (Intel Xeon).", "Our DFT code, r²SCAN single point with band energies (7 atoms, 392 k-points, bands at 205 k-points): 16 s on 4 vCPUs (Intel Xeon).", "Our DFT code, r²SCAN single point with density of states (7 atoms, 216 k-points, 1,728-point k-mesh for the density of states): 23 s on 4 vCPUs (Intel Xeon).", "Our DFT code, r²SCAN+SOC single point with density of states (7 atoms, 216 k-points, 1,728-point k-mesh for the density of states): 23 s on 16 vCPUs (Intel Xeon).", "Together these used 19 vCPU-minutes."]}}